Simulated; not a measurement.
{"series": "Ions by the loss of H from AlHX2, in the gas", "what_changes": "the ligand X", "about": "These values are gathered from the members' own records, and the series may have further members that aren't given here. A pair of members is compared in the methods that have both. The methods disagree on it if two put it in opposite orders, each by more than any stated margin, and it's otherwise too close to tell if one is within that margin. Signs are counted likewise. A percentage is null where the mean size is within the margin. Agreement between methods doesn't show that they're right.", "quantities": [{"quantity": "the threshold at 0 K of dissociative attachment, with the electron on what is lost, in eV", "methods_and_checks": ["A threshold is the least energy that an electron has to bring for the parts at rest, with no barrier or resonance calculated, and a negative one means that the step gives out energy. Single points in PySCF, in a triple-zeta basis with diffuse functions (quadruple zeta for CCSD(T)), on ωB97X-D3(BJ) structures, with a shared spin–orbit shift and, unless the value is vertical, zero-point energy. A member may never have been made. Each ion has the lowest form that any start reached. Other isomers weren't searched for, and may lie lower. Thresholds of attachment aren't checked against measurements."], "members": [{"member": "e⁻ + AlHMe2 → AlMe2 + H⁻ (X = Me)", "ωB97M-V": 2.93, "PBE0-D3(BJ)": 2.82, "r²SCAN-D4": 2.77, "B2GP-PLYP-D3(BJ)": 3.03, "CCSD(T)": 2.92}, {"member": "e⁻ + AlHEt2 → AlEt2 + H⁻ (X = Et)", "ωB97M-V": 2.91, "PBE0-D3(BJ)": 2.8, "r²SCAN-D4": 2.75, "B2GP-PLYP-D3(BJ)": 3.0, "CCSD(T)": 2.89}, {"member": "e⁻ + AlHF2 → AlF2 + H⁻ (X = F)", "ωB97M-V": 2.94, "PBE0-D3(BJ)": 2.85, "r²SCAN-D4": 2.78, "B2GP-PLYP-D3(BJ)": 3.05, "CCSD(T)": 2.94}, {"member": "e⁻ + AlHCl2 → AlCl2 + H⁻ (X = Cl)", "ωB97M-V": 2.85, "PBE0-D3(BJ)": 2.77, "r²SCAN-D4": 2.7, "B2GP-PLYP-D3(BJ)": 2.96, "CCSD(T)": 2.87}, {"member": "e⁻ + AlHBr2 → AlBr2 + H⁻ (X = Br)", "ωB97M-V": 2.77, "PBE0-D3(BJ)": 2.69, "r²SCAN-D4": 2.63, "B2GP-PLYP-D3(BJ)": 2.88, "CCSD(T)": 2.8}, {"member": "e⁻ + AlHI2 → AlI2 + H⁻ (X = I)", "ωB97M-V": 2.67, "PBE0-D3(BJ)": 2.59, "r²SCAN-D4": 2.53, "B2GP-PLYP-D3(BJ)": 2.76, "CCSD(T)": 2.69}, {"member": "e⁻ + AlH(NH2)2 → Al(NH2)2 + H⁻ (X = NH2, amido)", "ωB97M-V": 3.06, "PBE0-D3(BJ)": 2.93, "r²SCAN-D4": 2.87, "B2GP-PLYP-D3(BJ)": 3.13, "CCSD(T)": 3.01}, {"member": "e⁻ + AlH(NMe2)2 → Al(NMe2)2 + H⁻ (X = NMe2, dimethylamido)", "ωB97M-V": 3.05, "PBE0-D3(BJ)": 2.92, "r²SCAN-D4": 2.83, "B2GP-PLYP-D3(BJ)": 3.13, "CCSD(T)": 2.99}, {"member": "e⁻ + AlH(OH)2 → Al(OH)2 + H⁻ (X = OH, hydroxo)", "ωB97M-V": 2.96, "PBE0-D3(BJ)": 2.86, "r²SCAN-D4": 2.78, "B2GP-PLYP-D3(BJ)": 3.07, "CCSD(T)": 2.95}, {"member": "e⁻ + AlH(OMe)2 → Al(OMe)2 + H⁻ (X = OMe, methoxo)", "ωB97M-V": 2.99, "PBE0-D3(BJ)": 2.87, "r²SCAN-D4": 2.8, "B2GP-PLYP-D3(BJ)": 3.08, "CCSD(T)": 2.96}], "agreement": {"margin": 0.05, "all methods": {"on_each_member's_sign": {"agree": 10, "disagree": 0}, "on_each_pair's_order": {"agree": 28, "disagree": 0, "too_close_to_tell": 17}}, "PBE0-D3(BJ) against ωB97M-V": {"on_each_member's_sign": {"agree": 10, "disagree": 0}, "on_each_pair's_order": {"agree": 32, "disagree": 0, "too_close_to_tell": 13}, "mean_difference": -0.103, "mean_absolute_difference_as_percent_of_the_mean_size": 3.5, "mean_absolute_difference_in_changes_between_members_as_percent_of_their_mean_size": 16.9}, "r²SCAN-D4 against ωB97M-V": {"on_each_member's_sign": {"agree": 10, "disagree": 0}, "on_each_pair's_order": {"agree": 30, "disagree": 0, "too_close_to_tell": 15}, "mean_difference": -0.169, "mean_absolute_difference_as_percent_of_the_mean_size": 5.8, "mean_absolute_difference_in_changes_between_members_as_percent_of_their_mean_size": 21.0}, "B2GP-PLYP-D3(BJ) against ωB97M-V": {"on_each_member's_sign": {"agree": 10, "disagree": 0}, "on_each_pair's_order": {"agree": 32, "disagree": 0, "too_close_to_tell": 13}, "mean_difference": 0.096, "mean_absolute_difference_as_percent_of_the_mean_size": 3.3, "mean_absolute_difference_in_changes_between_members_as_percent_of_their_mean_size": 11.7}, "CCSD(T) against ωB97M-V": {"on_each_member's_sign": {"agree": 10, "disagree": 0}, "on_each_pair's_order": {"agree": 29, "disagree": 0, "too_close_to_tell": 16}, "mean_difference": -0.011, "mean_absolute_difference_as_percent_of_the_mean_size": 0.9, "mean_absolute_difference_in_changes_between_members_as_percent_of_their_mean_size": 25.4}}}, {"quantity": "the threshold at 0 K of dissociative ionisation, in eV", "methods_and_checks": ["A threshold is the least energy that an electron has to bring for the parts at rest, with no barrier or resonance calculated, and a negative one means that the step gives out energy. Single points in PySCF, in a triple-zeta basis with diffuse functions (quadruple zeta for CCSD(T)), on ωB97X-D3(BJ) structures, with a shared spin–orbit shift and, unless the value is vertical, zero-point energy. A member may never have been made. Each ion has the lowest form that any start reached. Other isomers weren't searched for, and may lie lower. The check that follows covers only the members that are marked as within it. On 16 measured thresholds of dissociative ionisation (of halomethanes, three hydrides and three carbonyls), ωB97M-V is off by a mean of 0.25 eV (2.1%), which passes the limit of 3% that was set beforehand, as do its trends."], "members": [{"member": "e⁻ + AlHMe2 → AlMe2⁺ + H + 2 e⁻ (X = Me)", "ωB97M-V": 9.69, "PBE0-D3(BJ)": 9.61, "r²SCAN-D4": 9.71, "B2GP-PLYP-D3(BJ)": 9.64, "CCSD(T)": 9.81}, {"member": "e⁻ + AlHEt2 → AlEt2⁺ + H + 2 e⁻ (X = Et)", "ωB97M-V": 9.57, "PBE0-D3(BJ)": 9.46, "r²SCAN-D4": 9.58, "B2GP-PLYP-D3(BJ)": 9.5, "CCSD(T)": 9.68}, {"member": "e⁻ + AlHF2 → AlF2⁺ + H + 2 e⁻ (X = F)", "ωB97M-V": 12.28, "PBE0-D3(BJ)": 12.23, "r²SCAN-D4": 12.26, "B2GP-PLYP-D3(BJ)": 12.23, "CCSD(T)": 12.3}, {"member": "e⁻ + AlHCl2 → AlCl2⁺ + H + 2 e⁻ (X = Cl)", "ωB97M-V": 11.35, "PBE0-D3(BJ)": 11.29, "r²SCAN-D4": 11.34, "B2GP-PLYP-D3(BJ)": 11.29, "CCSD(T)": 11.41}, {"member": "e⁻ + AlHBr2 → AlBr2⁺ + H + 2 e⁻ (X = Br)", "ωB97M-V": 11.02, "PBE0-D3(BJ)": 10.93, "r²SCAN-D4": 10.99, "B2GP-PLYP-D3(BJ)": 10.92, "CCSD(T)": 11.07}, {"member": "e⁻ + AlHI2 → AlI2⁺ + H + 2 e⁻ (X = I)", "ωB97M-V": 10.58, "PBE0-D3(BJ)": 10.45, "r²SCAN-D4": 10.51, "B2GP-PLYP-D3(BJ)": 10.39, "CCSD(T)": 10.56}, {"member": "e⁻ + AlH(NH2)2 → Al(NH2)2⁺ + H + 2 e⁻ (X = NH2, amido)", "ωB97M-V": 10.3, "PBE0-D3(BJ)": 10.23, "r²SCAN-D4": 10.31, "B2GP-PLYP-D3(BJ)": 10.25, "CCSD(T)": 10.38}, {"member": "e⁻ + AlH(NMe2)2 → Al(NMe2)2⁺ + H + 2 e⁻ (X = NMe2, dimethylamido)", "ωB97M-V": 9.95, "PBE0-D3(BJ)": 9.87, "r²SCAN-D4": 9.94, "B2GP-PLYP-D3(BJ)": 9.84, "CCSD(T)": 9.98}, {"member": "e⁻ + AlH(OH)2 → Al(OH)2⁺ + H + 2 e⁻ (X = OH, hydroxo)", "note": "Al(OH)2⁺ keeps 2 imaginary modes, of up to 89i cm⁻¹, which pushing the atoms that way didn't remove.", "ωB97M-V": 10.87, "PBE0-D3(BJ)": 10.83, "r²SCAN-D4": 10.87, "B2GP-PLYP-D3(BJ)": 10.81, "CCSD(T)": 10.92}, {"member": "e⁻ + AlH(OMe)2 → Al(OMe)2⁺ + H + 2 e⁻ (X = OMe, methoxo)", "ωB97M-V": 10.46, "PBE0-D3(BJ)": 10.41, "r²SCAN-D4": 10.46, "B2GP-PLYP-D3(BJ)": 10.34, "CCSD(T)": 10.48}], "agreement": {"margin": 0.05, "all methods": {"on_each_member's_sign": {"agree": 10, "disagree": 0}, "on_each_pair's_order": {"agree": 44, "disagree": 0, "too_close_to_tell": 1}}, "PBE0-D3(BJ) against ωB97M-V": {"on_each_member's_sign": {"agree": 10, "disagree": 0}, "on_each_pair's_order": {"agree": 44, "disagree": 0, "too_close_to_tell": 1}, "mean_difference": -0.076, "mean_absolute_difference_as_percent_of_the_mean_size": 0.7, "mean_absolute_difference_in_changes_between_members_as_percent_of_their_mean_size": 3.5}, "r²SCAN-D4 against ωB97M-V": {"on_each_member's_sign": {"agree": 10, "disagree": 0}, "on_each_pair's_order": {"agree": 44, "disagree": 0, "too_close_to_tell": 1}, "mean_difference": -0.01, "mean_absolute_difference_as_percent_of_the_mean_size": 0.2, "mean_absolute_difference_in_changes_between_members_as_percent_of_their_mean_size": 3.0}, "B2GP-PLYP-D3(BJ) against ωB97M-V": {"on_each_member's_sign": {"agree": 10, "disagree": 0}, "on_each_pair's_order": {"agree": 44, "disagree": 0, "too_close_to_tell": 1}, "mean_difference": -0.086, "mean_absolute_difference_as_percent_of_the_mean_size": 0.8, "mean_absolute_difference_in_changes_between_members_as_percent_of_their_mean_size": 5.0}, "CCSD(T) against ωB97M-V": {"on_each_member's_sign": {"agree": 10, "disagree": 0}, "on_each_pair's_order": {"agree": 45, "disagree": 0}, "mean_difference": 0.052, "mean_absolute_difference_as_percent_of_the_mean_size": 0.5, "mean_absolute_difference_in_changes_between_members_as_percent_of_their_mean_size": 5.3}}}, {"quantity": "the threshold at 0 K of dissociative attachment, with the electron on what remains, in eV", "methods_and_checks": ["A threshold is the least energy that an electron has to bring for the parts at rest, with no barrier or resonance calculated, and a negative one means that the step gives out energy. Single points in PySCF, in a triple-zeta basis with diffuse functions (quadruple zeta for CCSD(T)), on ωB97X-D3(BJ) structures, with a shared spin–orbit shift and, unless the value is vertical, zero-point energy. A member may never have been made. Each ion has the lowest form that any start reached. Other isomers weren't searched for, and may lie lower. Thresholds of attachment aren't checked against measurements."], "members": [{"member": "e⁻ + AlHMe2 → AlMe2⁻ + H (X = Me)", "ωB97M-V": 2.76, "PBE0-D3(BJ)": 2.63, "r²SCAN-D4": 2.73, "B2GP-PLYP-D3(BJ)": 2.73, "CCSD(T)": 2.65}, {"member": "e⁻ + AlHEt2 → AlEt2⁻ + H (X = Et)", "ωB97M-V": 2.64, "PBE0-D3(BJ)": 2.51, "r²SCAN-D4": 2.59, "B2GP-PLYP-D3(BJ)": 2.61, "CCSD(T)": 2.53}, {"member": "e⁻ + AlHF2 → AlF2⁻ + H (X = F)", "ωB97M-V": 1.63, "PBE0-D3(BJ)": 1.54, "r²SCAN-D4": 1.68, "B2GP-PLYP-D3(BJ)": 1.68, "CCSD(T)": 1.67}, {"member": "e⁻ + AlHCl2 → AlCl2⁻ + H (X = Cl)", "ωB97M-V": 1.19, "PBE0-D3(BJ)": 1.13, "r²SCAN-D4": 1.3, "B2GP-PLYP-D3(BJ)": 1.23, "CCSD(T)": 1.24}, {"member": "e⁻ + AlHBr2 → AlBr2⁻ + H (X = Br)", "ωB97M-V": 0.95, "PBE0-D3(BJ)": 0.9, "r²SCAN-D4": 1.07, "B2GP-PLYP-D3(BJ)": 0.99, "CCSD(T)": 1.02}, {"member": "e⁻ + AlHI2 → AlI2⁻ + H (X = I)", "ωB97M-V": 0.67, "PBE0-D3(BJ)": 0.64, "r²SCAN-D4": 0.8, "B2GP-PLYP-D3(BJ)": 0.73, "CCSD(T)": 0.76}, {"member": "e⁻ + AlH(NH2)2 → Al(NH2)2⁻ + H (X = NH2, amido)", "ωB97M-V": 2.7, "PBE0-D3(BJ)": 2.57, "r²SCAN-D4": 2.67, "B2GP-PLYP-D3(BJ)": 2.69, "CCSD(T)": 2.64}, {"member": "e⁻ + AlH(NMe2)2 → Al(NMe2)2⁻ + H (X = NMe2, dimethylamido)", "ωB97M-V": 2.53, "PBE0-D3(BJ)": 2.41, "r²SCAN-D4": 2.47, "B2GP-PLYP-D3(BJ)": 2.56, "CCSD(T)": 2.49}, {"member": "e⁻ + AlH(OH)2 → Al(OH)2⁻ + H (X = OH, hydroxo)", "ωB97M-V": 2.23, "PBE0-D3(BJ)": 2.12, "r²SCAN-D4": 2.24, "B2GP-PLYP-D3(BJ)": 2.25, "CCSD(T)": 2.21}, {"member": "e⁻ + AlH(OMe)2 → Al(OMe)2⁻ + H (X = OMe, methoxo)", "ωB97M-V": 2.16, "PBE0-D3(BJ)": 2.05, "r²SCAN-D4": 2.15, "B2GP-PLYP-D3(BJ)": 2.21, "CCSD(T)": 2.16}], "agreement": {"margin": 0.05, "all methods": {"on_each_member's_sign": {"agree": 10, "disagree": 0}, "on_each_pair's_order": {"agree": 42, "disagree": 0, "too_close_to_tell": 3}}, "PBE0-D3(BJ) against ωB97M-V": {"on_each_member's_sign": {"agree": 10, "disagree": 0}, "on_each_pair's_order": {"agree": 45, "disagree": 0}, "mean_difference": -0.096, "mean_absolute_difference_as_percent_of_the_mean_size": 4.9, "mean_absolute_difference_in_changes_between_members_as_percent_of_their_mean_size": 4.6}, "r²SCAN-D4 against ωB97M-V": {"on_each_member's_sign": {"agree": 10, "disagree": 0}, "on_each_pair's_order": {"agree": 45, "disagree": 0}, "mean_difference": 0.024, "mean_absolute_difference_as_percent_of_the_mean_size": 3.1, "mean_absolute_difference_in_changes_between_members_as_percent_of_their_mean_size": 9.4}, "B2GP-PLYP-D3(BJ) against ωB97M-V": {"on_each_member's_sign": {"agree": 10, "disagree": 0}, "on_each_pair's_order": {"agree": 42, "disagree": 0, "too_close_to_tell": 3}, "mean_difference": 0.022, "mean_absolute_difference_as_percent_of_the_mean_size": 1.8, "mean_absolute_difference_in_changes_between_members_as_percent_of_their_mean_size": 4.2}, "CCSD(T) against ωB97M-V": {"on_each_member's_sign": {"agree": 10, "disagree": 0}, "on_each_pair's_order": {"agree": 42, "disagree": 0, "too_close_to_tell": 3}, "mean_difference": -0.009, "mean_absolute_difference_as_percent_of_the_mean_size": 3.0, "mean_absolute_difference_in_changes_between_members_as_percent_of_their_mean_size": 9.4}}}]}